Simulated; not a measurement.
{"formula": "K2FeP2S6", "space_group": "P2_1/c", "property": "altermagnetism and spin splitting", "method": {"name": "r²SCAN", "program": "dft", "known_error": "Its classing of a given order agreed with a second analysis for all 137 antiferromagnets in our tests, so it is as sure as the calculated order and structure."}, "notes": ["The remaining notes are on the crystal's structure and ground state.", "r²SCAN can choose the wrong magnetic order, or give one to a crystal that really has none."], "caution": "The crystal's structure or ground state is in some doubt; see the notes after the results.", "values": {"is_altermagnet": false, "largest_spin_moment_within_a_sphere_μB": 3.48, "best_other_order_less_best_altermagnet_meV_per_magnetic_atom": -6.9}, "structure": {"cell": {"a": 6.042, "b": 12.295, "c": 8.55, "beta": 121.59}, "sites": [["K", "4e", 0.3224, 0.1885, 0.5377], ["Fe", "2a", 0, 0, 0], ["P", "4e", 0.346, 0.5325, 0.3654], ["S", "4e", 0.0696, 0.0841, 0.7566], ["S", "4e", 0.1984, 0.663, 0.4244], ["S", "4e", 0.4493, 0.0601, 0.2576]], "relaxed_in": "r²SCAN", "starting_structure": "a measured one from the Crystallography Open Database"}, "ground_state": {"method": "r²SCAN", "program": "dft", "energy_above_hull_meV_per_atom": 0, "magnetic_order": "antiferromagnetic"}, "notes_on_the_results": {"notes": ["In the calculated order, spins are opposed in all of the Fe–Fe pairs at 6.04 Å and in all at 7.45 Å. The real crystal's pattern can be another.", "It isn't an altermagnet, since a translation takes one spin's atoms to the other's, which makes the two spins' bands the same at every k-point. Of the orders that were searched, the best altermagnet lies 6.9 meV per Fe higher. That compares the best order of each sort on the structure and k-points of the search's rougher runs, and so leaves out what each gains by relaxing.", "The remaining notes are on the crystal's structure and ground state.", "Without a U, the gap in r²SCAN of a compound with moments on an open d shell can be several times too narrow."]}}